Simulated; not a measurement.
{"fragment": "SiCl3OC(CH3)(CHC(CH3)(O))", "formula": "SiC5H7O2Cl3", "face": "CsCl-type RuSi(110)", "about": "Part of a network of reactions for the thermal atomic layer deposition of RuSi on itself. The slab was cut from the crystal at rev-vdW-DF2's lattice (a = 2.931 Å), and is 6.3 Å thick, with its lowest 50% of atoms held and Ru and Si outermost. In rev-vdW-DF2 it had the lowest surface energy of 8 endings of 5 low-index faces that aren't polar, each in its smallest cell, at chemical potentials midway between those of the film's equilibria with its two neighbouring solids. In rev-vdW-DF2's tests of this slab with Cl, CO and an adatom, a finer k-mesh than the energies' moved an energy of adsorption by up to 0.03 eV (1.5%), a wider cell (where the site was the same) by 0.02 eV (1.1%), and more held layers by 0.04 eV (2.2%), where the percentages are of those energies' mean size. The film is taken to be this form of the crystal, though it may grow in another, or be amorphous.", "method": "Plane-wave PAW DFT. rev-vdW-DF2 made the structures and vibrations, from starts that learned potentials proposed, and r²SCAN+rVV10, optB88-vdW and RPBE are single points on those structures. optB88-vdW is close kin to rev-vdW-DF2, so their agreement shows little, and RPBE has no dispersion, so it binds large fragments too weakly. A star marks what is adsorbed. Each fragment is alone in its cell on a clean face, where a film that grows is crowded and rough. Energies are electronic, with no zero-point energy unless they say so. The slab is Ru56Si56, with its lowest 56 atoms held, in a cell of 1.70 nm² by 25 Å, with a dipole correction. Its k-mesh is 2×2 shifted for structures and 3×3 for energies, which are extrapolated from a Gaussian smearing of 0.2 eV. Each energy had a search for lower electronic states. rev-vdW-DF2's also tested for a magnet, and the other methods have spin only where it found one. Free molecules and solids were relaxed in rev-vdW-DF2 too, in cells and meshes of their own, and each method has one cutoff for them and the slab. Atoms count as bonded within 1.22 times the sum of their covalent radii plus 0.1 Å, and hollows of different stacking aren't told apart. Wavenumbers are with the slab held still, so by the reduced mass the stretch of a bond to one of its atoms is too low, by up to about half where that atom is much the lighter.", "search": "The learned potential PET-MAD relaxed 112 starts, which were made by bringing the free molecule down onto the face, so a form that lies behind a barrier isn't among them. It then tried 96 changes to the lowest. Another learned potential relaxed 144 more starts. DFT relaxed 4 of the proposed structures.", "known_errors": ["Against 9 binding energies of H, O and small molecules on Ru, Rh and Ir, derived from measurements, the mean absolute error was 0.33 eV (29% of the mean size) in rev-vdW-DF2, 0.49 (43%) in r²SCAN+rVV10, 0.33 (29%) in optB88-vdW and 0.29 (25%) in RPBE. In rev-vdW-DF2, all of them were too strong. RPBE's error is mostly that of NH₃ and two alkanes, which it binds too weakly or not at all. In rev-vdW-DF2, 7 differences between them of over 0.2 eV (0.61 on average) were 25% off, and 100% had the right sign. So rev-vdW-DF2 missed our pass mark (0.2 eV and 25%, with differences under 50% off and 85% right in sign). Trends between faces are barely tested. No measured case had a halogen, a precursor or a large ligand, or was on Mo or a compound.", "A random 75 early fragments were searched again, about three times as hard and from another seed. In rev-vdW-DF2 that found a state over 0.1 eV lower (3% of a mean formation energy) in 6 of them, by at most 0.8 eV. The larger ones among them had had about 50 to 65 starts on PET-MAD, where later ones have 112."], "adsorption_energy_eV": {"reaction": "SiCl3OC(CH3)(CHC(CH3)(O))(g) → SiCl3OC(CH3)(CHC(CH3)(O))*", "rev-vdW-DF2": -1.19, "r²SCAN+rVV10": -1.23, "optB88-vdW": -1.33, "RPBE": 0.77, "range": "2.10 eV, 186% of their mean size (0.14 eV without RPBE)", "signs": "differ, but only by RPBE's"}, "formation_energy_eV": {"reaction": "5 CH4(g) + 2 H2O(g) + SiH4(g) + 3 HCl(g) → SiCl3OC(CH3)(CHC(CH3)(O))* + 12 H2(g)", "rev-vdW-DF2": 1.32, "r²SCAN+rVV10": 1.8, "optB88-vdW": 0.95, "RPBE": 4.81, "range": "3.86 eV, 174% of their mean size (0.85 eV without RPBE)", "signs": "agree"}, "desorption": {"about": "Whole, by detailed balance with an ideal gas, assuming that every collision sticks with no barrier, on 15 sites a nm². It may react sooner. The adsorbate's atoms vibrate harmonically on a rigid slab, with imaginary modes and those under 50 cm⁻¹ raised to that, which understates the entropy of what is loosely bound.", "°C": [200, 300, 400], "rev-vdW-DF2_zero_point_change_on_adsorbing_eV": -0.01, "free_energy_of_adsorption_at_10_Pa_eV": {"rev-vdW-DF2": [0.35, 0.67, 0.99], "r²SCAN+rVV10": [0.31, 0.63, 0.95], "optB88-vdW": [0.21, 0.53, 0.85]}, "log10_rate_constant_per_s": {"rev-vdW-DF2": [7.5, 9.6, 11.1], "r²SCAN+rVV10": [7.0, 9.2, 10.7], "optB88-vdW": [6.0, 8.4, 10.0], "range": [1.5, 1.2, 1.1]}, "unbound_at_this_structure_or_too_weakly_bound_for_a_rate_in": ["RPBE"]}, "in_rev-vdW-DF2": {"bonded": "O to 1 Si; C to 1 Ru (×2)", "bonds_to_the_slab_Å": {"O6–Si(s)": [1.75], "C7–Ru(s)": [2.35], "C9–Ru(s)": [2.2]}, "own_bonds_Å": {"C1–C5": 1.5, "C5–O6": 1.36, "C5–C7": 1.4, "C7–C9": 1.51, "C9–C10": 1.53, "C9–O14": 1.47, "O14–Si15": 1.62, "Si15–Cl16": 2.04, "Si15–Cl17": 2.05, "Si15–Cl18": 2.04}, "bader_charge_e": -1.02, "bader_charges_e": {"C1": 0.04, "C5": 0.49, "O6": -1.31, "C7": -0.1, "C9": 0.28, "C10": 0.02, "O14": -1.37, "Si15": 2.96, "Cl16": -0.74, "Cl17": -0.73, "Cl18": -0.73}, "work_function_eV": {"clean": 5.13, "with_it": 4.82}, "d_band_centre_of_the_bonded_atoms_when_clean_eV": -1.32, "largest_move_of_a_slab_atom_Å": 0.38, "wavenumbers_cm-1": "14 25 32 66 79 90 98 144 155 173 194 205 236 238 250 261 292 297 332 359 414 440 468 525 573 578 583 614 706 803 864 888 955 994 1000 1020 1042 1138 1156 1272 1353 1355 1408 1417 1426 1440 1472 2902 2926 2986 3006 3036 3053 3055", "poses_and_their_eV_above_it_on_the_structures_mesh": [["O to 1 Si; C to 1 Ru (×2)", 0.0], ["O to 1 Si; C to 1 Ru (×2)", 0.02], ["O to 1 Si; C to 1 Ru (×2); Cl to 1 Ru", 0.06], ["C to 1 Ru (×2); O to 1 Si; C to 1 Si; O to 1 Ru", 0.31]], "structure_Å": "C1 0.00 0.00 3.12; H2 -0.01 -1.03 2.74; H3 0.43 -0.04 4.14; H4 -1.03 0.38 3.19; C5 0.87 0.90 2.30; O6 2.10 0.40 2.02; C7 0.64 2.28 2.18; H8 -0.28 2.64 2.64; C9 1.76 3.29 2.08; C10 2.92 3.08 3.05; H11 2.55 3.06 4.09; H12 3.64 3.91 2.95; H13 3.44 2.14 2.86; O14 1.13 4.58 2.37; Si15 0.87 5.44 3.73; Cl16 -0.52 6.85 3.23; Cl17 0.13 4.28 5.25; Cl18 2.56 6.39 4.37; Si(s) 2.52 0.72 0.35; Ru(s) -0.03 1.65 0.01; Ru(s) 2.35 3.26 -0.04"}, "run_times": ["a search for a fragment's poses with the learned potential PET-MAD (130 atoms): 980 s on 16 vCPUs (AMD EPYC).", "relaxations with a learned potential, and not DFT (130 atoms): 44 s on one shared H100.", "rev-vdW-DF2 relaxation of a slab, 5 runs (112 to 130 atoms): 51 to 727 s each on 16 vCPUs (AMD EPYC, Intel Xeon).", "rev-vdW-DF2 single point on a slab, with a search for lower electronic states, 3 runs (112 to 130 atoms): 32 to 993 s each on 16 vCPUs (AMD EPYC, Intel Xeon).", "r²SCAN+rVV10 single point on a slab, with a search for lower electronic states, 2 runs (112 to 130 atoms): 232 to 357 s each on 16 vCPUs (AMD EPYC).", "optB88-vdW single point on a slab, with a search for lower electronic states, 2 runs (112 to 130 atoms): 64 to 133 s each on 16 vCPUs (AMD EPYC, Intel Xeon).", "RPBE single point on a slab, with a search for lower electronic states, 2 runs (112 to 130 atoms): 51 to 61 s each on 16 vCPUs (AMD EPYC).", "rev-vdW-DF2 force constants of an adsorbate by finite differences in the DFT code, 3 runs (130 atoms): 1,116 to 2,105 s each on 16 vCPUs (AMD EPYC, Intel Xeon)."]}